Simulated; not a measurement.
{"formula": "BN", "space_group": "P6_3/mmc", "property": "Raman spectrum", "method": {"name": "harmonic modes at Γ, from force constants by displacements in r²SCAN+rVV10, and Born charges and Raman tensors by perturbation theory in r²SCAN, with Placzek's formula for a powder's areas at 532 nm and 300 K, off resonance", "program": "The DFT code, with our own scripts for the modes, their symmetries and their areas", "known_error": "In our tests on 40 insulators, half of 110 measured Raman lines were met within 1.4%, and nine in ten within 7%; none of those crystals had an imaginary mode at Γ."}, "notes": ["Strongest means of largest area. Widths aren't calculated, and a narrow line may stand taller.", "A mode whose frequency is imaginary or zero has no Raman strength.", "Only a few kinds of bond are examined in naming a mode's motion, so it may also stretch others.", "A negative frequency is an imaginary one.", "The remaining notes are on the crystal's structure and ground state.", "The gap in r²SCAN+rVV10 is typically 20 to 30% too narrow, by our tests."], "caution": "Some of these results are doubtful; see the notes after them.", "structure": {"cell": {"a": 2.499, "c": 7.006}, "sites": [["B", "2c", "1/3", "2/3", 0.25], ["N", "2b", 0, 0, 0.25]], "relaxed_in": "r²SCAN+rVV10", "starting_structure": "a calculated one from the Materials Project"}, "values": {"lines_allowed_by_symmetry": 2, "strongest_line_cm-1": null, "strongest_line_percent_of_area": null, "strongest_line_efficiency_1e-9_per_cm_per_sr": null, "total_efficiency_1e-9_per_cm_per_sr": null, "lines": [{"frequency_cm-1": -48, "symmetry": "E2g", "area_percent_of_strongest": null, "kinetic_energy_and_motion": "N 57%, B 43%"}, {"frequency_cm-1": 1372, "symmetry": "E2g", "area_percent_of_strongest": null, "kinetic_energy_and_motion": "B 57%, N 43%; stretches B–N"}], "optical_modes_by_where_symmetry_allows_them": {"Raman": "2E2g", "infrared": "A2u + E1u", "neither Raman nor infrared": "2B1g"}, "mean_electronic_permittivity": 3.64}, "measured": ["Measured: electronic permittivity 4.95 (hexagonal, along a).", "Measured: electronic permittivity 2.95 (hexagonal layered, along c, FTIR reflectance with transfer-matrix fit)."], "ground_state": {"method": "r²SCAN+rVV10", "program": "dft", "energy_above_hull_meV_per_atom": 14, "magnetic_order": "none"}, "notes_on_the_results": {"notes": ["By the unsettled areas, the line of largest area above 50 cm⁻¹, at 1372 cm⁻¹ and of symmetry E2g, has an efficiency of 457 × 10⁻⁹ per cm and steradian.", "No strongest line or area counts as a value, since the structure is unstable as calculated.", "An imaginary frequency means that in r²SCAN+rVV10 the crystal would distort along that vibration. Moving the atoms along the vibration at 48i cm⁻¹ would lower the space group to Cmcm, or further, depending on how its components are combined.", "Its harmonic spectrum, by frozen waves, has a mode of 48i cm⁻¹ at Γ, so the crystal may distort at 0 K, and all of this is for the undistorted structure.", "The remaining notes are on the crystal's structure and ground state.", "The crystal lies 14 meV per atom above another structure of this formula, a measured one (COD 9008997) in space group P6_3/mmc too but with its atoms arranged differently."]}, "run_times": {"this_property": ["r²SCAN+rVV10 finite-difference Γ-point phonons with their ground state (4 atoms, 324 k-points): 7 s on 4 vCPUs (AMD EPYC).", "r²SCAN DFPT permittivity and Born charges with their ground state (4 atoms, 324 k-points, further k-points of its own for the field's response): 5 s on 4 vCPUs (AMD EPYC).", "r²SCAN DFPT Raman tensors and χ⁽²⁾ with their ground state (4 atoms, 147 k-points, 484-point k-mesh for the density and further k-points of its own for the field's response): 17 s on 16 vCPUs (Intel Xeon).", "Together these used 5.3 vCPU-minutes."]}}